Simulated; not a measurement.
{"formula": "K3Sr2UO6", "space_group": "C2/m", "property": "relaxed structure and formation energy", "method": {"name": "r²SCAN+U (U = 1 eV on uranium)", "program": "dft", "known_error": "On oxides and halides of Ce and uranium in our tests, it missed measured formation enthalpies by 0.04 eV per atom on average."}, "notes": ["A learned potential took the relaxation's first steps, and DFT finished it. No distortion of lower symmetry was looked for, except any that an order of spins or orbitals brings, so the crystal may be unstable against one.", "The values with spin–orbit coupling rest on a further run, with no atom moved and the spins started along c. All the others leave it out.", "The hull is built from a list of measured and predicted phases of these elements, in the same method. Most of those were relaxed by a learned potential and then loosely by DFT, which in a few left the potential's cell as it was.", "The energies of the metals with a U, and of O₂, F₂ and Cl₂, each have a shift that is fitted to measured formation enthalpies.", "A label such as K1 counts that element's sites, in the structure's order.", "The formation energy is relative to bcc K, fcc Sr (ferromagnetic in r²SCAN, unlike the real metal; the moments lower that metal by about 8 meV per Sr atom), uranium's fitted energy and O₂'s fitted energy.", "Our list of phases has no other structure of this formula, so none was compared.", "The moments on uranium are the spins alone, without the orbital moment, which opposes the spin and is usually as large or larger. The real moments on uranium, and their order, may be quite different, or they may vanish.", "Uranium has no stable isotope, so this crystal is radioactive.", "The formation energy isn't corrected for spin–orbit coupling.", "In our tests on UO₂, CeO₂ and CeF₃, the gap in r²SCAN+U was about 1 to 3 eV too narrow (against the measured gaps in Chen and Kaltsoyannis, J. Phys. Chem. C 126, 11426, 2022; Lukens et al., Chemical Science, 2023; and Itoh et al., Journal of Luminescence, 2009).", "With spin–orbit coupling a gap in r²SCAN+U is usually too narrow, so it needn't be nearer the real one than the gap without.", "r²SCAN+U can choose the wrong magnetic order, or give one to a crystal that really has none."], "caution": "Some of these results are doubtful; see the notes after them.", "structure": {"cell": {"a": 6.284, "b": 10.876, "c": 6.536, "beta": 108.84}, "sites": [["K", "2a", 0, 0, 0], ["K", "4g", 0, 0.3328, 0], ["Sr", "4h", 0, 0.1667, 0.5], ["U", "2d", 0, 0.5, 0.5], ["O", "4i", 0.2735, 0, 0.6921], ["O", "8j", 0.2107, 0.3541, 0.6942]], "relaxed_in": "r²SCAN+U (U = 1 eV on uranium)", "before_relaxation": {"source": "a calculated one from the Alexandria database", "space_group": "C2/m", "cell": {"a": 6.332, "b": 10.963, "c": 6.614, "beta": 108.8}, "sites": [["K", "2a", 0, 0, 0], ["K", "4g", 0, 0.3347, 0], ["Sr", "4h", 0, 0.1668, 0.5], ["U", "2d", 0, 0.5, 0.5], ["O", "4i", 0.2741, 0, 0.6904], ["O", "8j", 0.2096, 0.3548, 0.693]]}}, "values": {"formation_energy_eV_per_atom": -2.794, "energy_above_hull_meV_per_atom": 0, "band_gap_eV": 2.71, "gap_is_direct": true, "least_direct_gap_eV": 2.71, "density_g_per_cm3": 4.92, "volume_Å3_per_atom": 17.62, "magnetic_order": "ferromagnetic", "kind_of_order_is_decided_in_this_method": false, "net_moment_μB_per_formula_unit": 1.0, "band_gap_with_spin_orbit_eV": 2.46, "dimensions_of_bonding": 3, "is_polar": false, "nearest_neighbours_Å": {"U–O": 2.18, "Sr–O": 2.53, "K–O": 2.73}, "neighbours": {"K1": "6 O (4 at 2.73 and 2 at 3.04 Å) [KO₆ octahedron, uneven bonds, angles 71 to 109°]", "K2": "6 O (4 at 2.74 and 2 at 3.01 Å) [KO₆ octahedron, angles 71 to 103°]", "Sr": "6 O (2 at 2.53 and 4 at 2.54 Å) [SrO₆ octahedron, angles 73 to 100°]", "U": "6 O (2 at 2.18 and 4 at 2.19 Å) [UO₆ octahedron]", "O1": "1 U at 2.18 Å, 2 Sr at 2.53 Å and 3 K (2 at 2.74 and 1 at 3.04 Å)", "O2": "1 U at 2.19 Å, 2 Sr at 2.54 Å and 3 K (1 at 2.73, 1 at 2.74 and 1 at 3.01 Å)"}, "shortest_distances_of_other_pairs_Å": {"K–K": 3.62, "Sr–U": 3.62, "Sr–Sr": 3.63, "K–Sr": 3.73, "K–U": 3.73}, "lowest_mixture_of_other_formulas": [{"formula": "K3UO4", "space_group": "P2/c", "share_of_atoms": 0.667, "formation_energy_eV_per_atom": -2.591, "structure_is_by_analogy": true}, {"formula": "SrO", "space_group": "Fm-3m", "share_of_atoms": 0.333, "formation_energy_eV_per_atom": -3.05, "structure_is_from": "the Materials Project"}], "energy_above_that_mixture_meV_per_atom": -50}, "notes_on_the_results": {"notes": ["The lowest orders that were compared lie within 1 meV per magnetic atom of each other, so in this method the crystal would order only below about 10 K, if at all, unless other pairs of spins couple more strongly.", "Through its 6 O, Sr shares edges with 3 Sr and 3 U. Through its 6 O, U shares edges with 6 Sr. That count leaves out K.", "The relaxed crystal is itself among the listed phases, one from Alexandria.", "The magnetic order is undecided, since the lowest states are too close to rank with confidence.", "The gap depends on the order: in r²SCAN+U and on the same k-points, another state, with opposed spins and no net moment, has a gap that is 0.09 eV wider.", "Occupations of the f shells' natural orbitals, out of 1 for each spin, with U = 1 eV on uranium: U, majority 1.00, 0.24, 0.22 × 2, 0.09, 0.08 × 2 and minority 0.18, 0.16 × 2, 0.09, 0.08 × 2, 0.00. These 5f orbitals are found without spin–orbit coupling, which would mix them, so the real states are combinations of them.", "The electrons with a U may settle in several states, and this is the lowest that a search found in this cell.", "The band gap is direct, at a point near k = (0.13, 0.58, −0.12). Both edges of the gap belong to the majority spin. The valence bands are as high at Γ, to within 0.01 eV. Here k is in the reciprocal axes of the conventional cell."]}, "run_times": {"relaxation_and_ground_state": ["The learned potential PET-OMat, first guess at the structure, which DFT may not use (12 atoms): 11 s on 4 vCPUs (Intel Xeon).", "r²SCAN+U single point, 10 runs: from 10 s (12 atoms, 45 k-points, light settings) to 53 s (24 atoms, 24 k-points, spin-polarised, light settings) on 4 vCPUs (Intel Xeon), summing to 4.9 min.", "r²SCAN+U single point, 7 runs (spin-polarised): from 11 s (24 atoms, 24 k-points, light settings) to 69 s (24 atoms, 96 k-points) on 16 vCPUs, summing to 3.6 min.", "r²SCAN+U search for the lowest filling of the orbitals, 2 runs (12 atoms, 18 k-points, spin-polarised, light settings): 8 to 52 s each on 4 vCPUs (Intel Xeon).", "r²SCAN+U relaxation (12 atoms, 45 k-points, spin-polarised, 6 steps): 56 s on 16 vCPUs (Intel Xeon).", "r²SCAN+U single point with band energies, 3 runs (12 atoms, 192 k-points, spin-polarised): from 19 s (bands at 85 k-points) to 55 s (bands at 41 k-points) on 16 vCPUs, summing to 93 s.", "r²SCAN+U single point with band energies (12 atoms, 30 k-points, bands at 14 k-points, spin-polarised): 33 s on 4 vCPUs (Intel Xeon).", "r²SCAN+U+SOC single point with band energies, 2 runs (12 atoms, 30 k-points): 30 s (bands at 14 k-points) and 2.5 min (with a search for the band edges over many further k-points) on 16 vCPUs (AMD EPYC).", "Together these used 2.9 vCPU-hours."]}}